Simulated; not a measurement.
{"formula": "BiW4O12", "space_group": "Fmmm", "property": "Bader charges", "method": {"name": "r²SCAN+U (U = 3 eV on W), with Bader's analysis of the density", "program": "our DFT code", "known_error": "In our tests on over 100 crystals, our DFT code's and VASP's mean charges of an element differed by 0.01 e in the median, and by about 0.3 e at most, in perchlorates, where our DFT code's match a calculation with all the electrons."}, "notes": ["Sites are numbered by element in the order of the structure's list, and are given only where an element's atoms differ by 0.05 e or more.", "A Bader charge is not an oxidation state: in a salt it's usually smaller, and in an alloy it also counts how the atoms share the space.", "Our own script averages the atoms' charges, and gives any maximum of the density on a bond between two like atoms of a non-metal or metalloid to those atoms.", "Electrons between the atoms, as in an electride, count as an atom's unless the density has a maximum there.", "The values leave out spin–orbit coupling.", "The remaining notes are on the crystal's structure and ground state.", "The magnetic orders were compared without spin–orbit coupling, which is strong on W, and can change which is lowest.", "r²SCAN+U can choose the wrong magnetic order, or give one to a crystal that really has none.", "A U can give moments to a compound with one d electron that really has none, as it does the metal SrVO₃, and VO₂, whose ions really pair.", "With a U, an order of the d orbitals can distort a crystal far more than it really does."], "caution": "The crystal's structure or ground state is in some doubt; see the notes after the results.", "values": {"mean_charges_e": {"Bi": 2.04, "W": 3.02, "O": -1.18}, "charges_of_unlike_sites_e": {"W1": 2.89, "W2": 3.14, "O1": -1.14, "O2": -1.15, "O3": -1.19}, "mean_basin_volumes_Å3": {"Bi": 15.2, "W": 9.4, "O": 14.0}}, "structure": {"cell": {"a": 7.527, "b": 10.849, "c": 11.085}, "sites": [["Bi", "4a", 0, 0, 0], ["W", "8d", 0.25, 0, 0.25], ["W", "8e", 0.25, 0.25, 0], ["O", "8h", 0, 0.2804, 0], ["O", "8i", 0, 0, 0.278], ["O", "32p", 0.2096, 0.1248, 0.1203]], "relaxed_in": "r²SCAN+U (U = 3 eV on W)", "starting_structure": "a calculated one from the Alexandria database"}, "ground_state": {"method": "r²SCAN+U", "program": "our DFT code", "energy_above_hull_meV_per_atom": 81, "magnetic_order": "antiferromagnetic"}, "notes_on_the_results": {"notes": ["The basins leave out 2% of the cell, where the density is under 0.001 electrons per bohr³.", "The remaining notes are on the crystal's structure and ground state.", "The crystal's relaxation began in space group I4/mmm with 17 atoms in the primitive cell, and didn't keep that symmetry.", "The crystal comes out as a metal with its U, which suits insulators: a U favours moments, and an order of charges or orbitals that would open a gap can be missed."]}, "run_times": {"this_property": ["Our DFT code, r²SCAN+U single point with Bader charges (34 atoms, 200 k-points, spin-polarised): 3.1 min on 16 vCPUs (Intel Xeon)."]}}